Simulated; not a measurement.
{"formula": "Zn2SiO4", "space_group": "I-42d", "property": "quasiparticle band gap", "method": {"name": "G₀W₀ from r²SCAN with the DFT code's correction for the incomplete basis and the self-energy's off-diagonal terms, without phonons or spin–orbit coupling, but for the values that name the coupling", "program": "The DFT code, with the basis correction and the off-diagonal terms from", "known_error": "In our tests on 8 compounds of Zn, G₀W₀ from r²SCAN with the basis correction and the self-energy's diagonal alone missed 4 measured band gaps by 0.3 eV on average (by 11% in the median) and by 0.6 at worst, and was too wide in 3 and too narrow in 1. It lay from 0.13 eV below to 1.20 eV above the 4 measured optical gaps, which excitons can lower, and differed from them by 18% in the median. Spin–orbit coupling was included in those tests. This record also has the off-diagonal terms, which usually narrow the gaps of Zn's oxides. With them and with spin–orbit coupling, in 3 compounds of Zn, G₀W₀ from r²SCAN missed 3 measured band gaps by 0.2 eV on average (by 9% in the median) and by 0.3 at worst, and was too wide in 2 and too narrow in 1."}, "notes": ["For the gap with spin–orbit coupling, each band edge is moved as the coupling moves it in r²SCAN.", "Excitons absorb light below this gap: by some tens of meV in a covalent semiconductor, by up to several tenths of an eV in an oxide, and by 1 to 4 eV where molecular ions or separate groups, such as NO₂⁻ or VO₄³⁻, hold them.", "Coordinates of k are in the reciprocal axes of the conventional cell.", "The remaining notes are on the crystal's structure and ground state.", "The measured crystal that matches it was made under high pressure, and may be only metastable at normal pressure.", "A real form can lie above another if it is made at high pressure or temperature. DFT can also misrank two forms, as r²SCAN puts rutile above anatase, and hcp Co above bcc."], "caution": "Some of these results are doubtful; see the notes after them.", "values": {"band_gap_eV": 5.85, "gap_type": "indirect, but nearly direct", "valence_top_at": "near k = (0.4, 0, 0.29)", "conduction_bottom_at": "Γ", "least_direct_gap_eV": 5.89, "least_direct_gap_at": "Γ", "numerical_error_eV": 0.25, "quasiparticle_weight_at_valence_top": 0.79, "quasiparticle_weight_at_conduction_bottom": 0.85, "gap_between_the_same_states_in_r²SCAN_eV": 3.4, "gap_between_the_same_states_with_bare_exchange_eV": 13.8, "band_gap_with_spin_orbit_eV": 5.84, "least_direct_gap_with_spin_orbit_eV": 5.89}, "measured": ["Measured on Zn2SiO4 (willemite, R-3): band gap 5.4 eV."], "structure": {"cell": {"a": 7.013, "c": 6.441}, "sites": [["Zn", "8d", 0.3438, 0.25, 0.125], ["Si", "4a", 0, 0, 0], ["O", "16e", 0.0151, 0.693, 0.3921]], "relaxed_in": "r²SCAN", "starting_structure": "a measured one from the Crystallography Open Database"}, "ground_state": {"method": "r²SCAN", "program": "dft", "energy_above_hull_meV_per_atom": 16, "band_gap_eV": 3.4, "magnetic_order": "none"}, "notes_on_the_results": {"notes": ["Other k-points, in another valley or along a flat band, lie so near an edge in energy that whether the gap is direct is too close to tell. Taken at face value, the valence band is 0.03 eV lower at a point near k = (0.25, 0.25, 0.5) than at a point near k = (0.4, 0, 0.29).", "On 64 k-points, with the screening and the empty bands cut off at 100 eV, G₀W₀'s gap is an unconverged 5.38 eV between the two states that form the edges with the basis correction, but before the bands mix. Extrapolating the mesh, from 32 and 64 points, changes that by −0.01 eV. The DFT code's own correction for the incomplete basis, taken from two further runs on that finer mesh, one without it and one with it and with the program's own choice of bands and screening cutoff, changes it by +0.58 eV. The self-energy's off-diagonal terms, which let the bands mix, are from one more run on that mesh, and change the gap by −0.11 eV. An edge lies between the mesh's points, where the correction is interpolated. The numerical error is about ±0.25 eV, mostly from the basis. The basis's share of that error isn't measured for this crystal, but is taken as 40% of the correction, and at least 0.25 eV. That of the mixing isn't estimated, and is left out.", "Where r²SCAN mixes Zn's filled 3d levels into the valence top, the off-diagonal terms can undo part of that and raise the top, though no second code has checked by how much.", "The weights Z, the gaps between the same states and any remark on the bands' order are for the states before they mix.", "The compact d levels of Zn converge very slowly with the basis in GW, so where they form a band edge, the gap rests on the DFT code's correction for that basis, and may be off by a few tenths of an eV. Its accuracy isn't established for Zn, where the error may be larger.", "Spin–orbit coupling changes r²SCAN's gap by under 0.02 eV.", "The quasiparticle equation is linearised, but for the off-diagonal terms' effect, which is the difference between its roots with and without them. The weights Z are from the runs without the basis correction.", "The DFT code gives the quasiparticle levels and their correction for the basis, and our own scripts extrapolate them in k-points and interpolate them onto a denser mesh of k-points.", "The remaining notes are on the crystal's structure and ground state.", "The crystal lies 16 meV per atom above another structure of this formula, a measured one (COD 9007627) in space group R-3."]}, "run_times": {"this_property": ["G₀W₀@r²SCAN quasiparticle energies with their ground state (14 atoms, 32 k-points, 412 bands, 100 eV screening cutoff): 34 s on 4 vCPUs (AMD EPYC).", "G₀W₀@r²SCAN quasiparticle energies with their ground state (14 atoms, 4×4×4 k-mesh, 412 bands, 100 eV screening cutoff): 20 s on 16 vCPUs (AMD EPYC).", "r²SCAN single point with band energies, 2 runs (14 atoms, 4×4×4 k-mesh): 7 s (bands at 10 k-points) and 10 s (bands at 2 k-points) on 4 vCPUs (AMD EPYC).", "G₀W₀@r²SCAN quasiparticle energies without the basis correction, with their ground state (14 atoms, 4×4×4 k-mesh, 412 bands, 100 eV screening cutoff): 2.3 min on 4 vCPUs (Intel Xeon).", "G₀W₀@r²SCAN quasiparticle energies with the basis correction, with their ground state (14 atoms, 4×4×4 k-mesh, 274 bands, 100 eV screening cutoff): 2.0 min on 4 vCPUs (Intel Xeon).", "G₀W₀@r²SCAN quasiparticle energies with the basis correction and off-diagonal terms, with their ground state (14 atoms, 4×4×4 k-mesh, 274 bands, 100 eV screening cutoff): 2.4 min on 4 vCPUs (Intel Xeon).", "r²SCAN+SOC single point with band energies (14 atoms, 4×4×4 k-mesh, with a search for the band edges over many further k-points): 12 s on 16 vCPUs (AMD EPYC).", "Together these used 39 vCPU-minutes."]}}